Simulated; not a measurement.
{"material": "amorphous HfAl₂O₅", "defect": "interstitial O", "method": "These results are calculated by density functional theory, in the hybrid HSE06 unless a key names another functional. The film is modelled by 6 periodic cells, with no surface, which were chosen from 8 for a low energy and a wide gap. First the learned potential PET-MAD-S 1.6 quenched them from the melt at about 70 K/ps, with springs to keep hot anions from pairing. r²SCAN then aged each by keeping whichever of over 100 local disturbances lowered it, and r²SCAN+rVV10 relaxed it to zero stress. Plain r²SCAN then relaxed its atoms once more. Each site is a random hollow of a cell. The film only relaxes about the defect, and isn't melted or annealed with it. The search can move the defect by a bond or more, and to another place at each charge. Our plane-wave PAW DFT code relaxed each charge at fixed volume and spin, first in r²SCAN (500 eV) from distorted starts and from the neighbouring charges' structures, and then in HSE06 (450 eV) from the best of those, at the k-point (¼, ¼, ¼), with Γ too for the band edges. Spin–orbit coupling and zero-point motion are left out. Charged cells have Kumagai and Oba's correction, and vertical levels that of Gake et al., both in our own code, with the film's dielectric constants from perturbation theory in r²SCAN, at Γ in one to three of its cells.", "known_error": "In our tests, mostly on vacancies, H and main-group guests in oxides and nitrides, a site's thermodynamic level in HSE06 moved by 0.05 eV in VASP at the same structures (root mean square), by 0.2 in a cell four times as large, and by 0.2 with 60% more starts, which moved a mean of six sites by 0.1. Most hardly moved, and a few by 1 eV or more. Those starts moved HSE06's vertical levels by 0.4 eV, and formation energies in both HSE06 and r²SCAN by 0.2, apart from two sites in Si₃N₄. Where we compared them, HSE06's gaps of such cells lay from about 1.5 eV under measured ones (SiO₂ and AlN) to about 1 over (Nb₂O₅), so whether a level near an edge is in a real film's gap isn't settled.", "check_against_measurements": "In HSE06, eleven vertical levels in amorphous oxides were 0.9 eV from measured absorption, photoemission and detrapping energies (root mean square), which misses our bar of 0.6, though an absorption also has the attraction that these leave out. The error in a change was 1.2 eV, against 2.1 for predicting none. HSE06's thermodynamic levels in two silicate glasses failed against redox potentials in melts: under 80% of pairs were in order, and changes were worse than predicting none. A melt compensates each charge and these cells don't, and the errors follow the defect's charge, by about 1 eV for each unit.", "definitions": "A level is the Fermi level at which two relaxed charges are equal in energy, whatever barrier lies between them. A vertical level keeps the atoms of its first charge, and has no attraction between electron and hole. Each method's edges are its own highest filled and lowest empty levels of the same cell with nothing added. They can be tail states, and they and the film's own traps can lie on the miscoordinated atoms that a fast quench leaves. U is the level at which a charge gains an electron less that at which it loses one. It is given only at sites where every carrier is on or beside the defect, so its mean needn't be the difference of the mean levels. A carrier counts as spread if under about half of it lies in a sphere of 15 atoms' volume. So small a cell can't hold a shallow, hydrogen-like state. A state with no unpaired electron is spin-restricted. Each method has its own state of each charge, which is the lowest that it found, except that one with a spread carrier has to be 0.7 eV lower to count, and one with a carrier trapped elsewhere 0.5 eV. Charges that weren't tried can be lower, as the film itself can trap further carriers. A bond is any contact within 0.45 Å of the covalent radii's sum that no third atom bridges at over 80°. Formation energies have the Fermi level at the method's own valence edge, and exchange atoms with O₂ molecules. They leave out what the glass itself gained, where undoing the defect shows a gain. An atom's spin or share is that in its Voronoi cell.", "charges_tried": ["+1", "0", "−1", "−2"], "site": "4 of 6", "place_angstrom": [9.8, 2.3, 5.98], "the_host_cells_atoms_by_number_of_bonds_in_r2scan": {"Al": {"4": 11, "5": 14, "6": 3}, "Hf": {"5": 1, "6": 5, "7": 7, "8": 1}, "O": {"3": 56, "4": 14}}, "structure_before_relaxing_made_from_the_r2scan_host": {"lattice_angstrom": [[10.934, -0.14, -0.253], [-0.141, 10.723, 0.307], [-0.256, 0.307, 10.741]], "positions_angstrom": {"Al1": [0.9, 2.64, 5.91], "Al2": [6.84, 1.38, 4.79], "Al3": [3.0, 7.56, 7.32], "Al4": [10.13, 5.94, 3.9], "Al5": [8.46, 6.09, 8.1], "Al6": [3.9, 10.09, 0.85], "Al7": [1.89, 6.0, 2.63], "Al8": [7.35, 5.9, 5.12], "Al9": [3.39, 3.3, 1.44], "Al10": [8.33, 7.01, 1.86], "Al11": [2.04, 9.38, 3.43], "Al12": [5.08, 3.22, 9.23], "Al13": [4.95, 5.26, 10.71], "Al14": [5.94, 6.22, 2.27], "Al15": [8.97, 0.22, 1.01], "Al16": [9.82, 8.04, 5.86], "Al17": [10.55, 1.04, 7.69], "Al18": [1.89, 9.73, 9.58], "Al19": [10.2, 8.96, 8.16], "Al20": [4.28, 7.53, 0.59], "Al21": [4.8, 0.83, 2.6], "Al22": [3.01, 4.69, 5.43], "Al23": [5.06, 3.91, 3.64], "Al24": [5.84, 6.25, 7.98], "Al25": [6.7, 0.94, -0.03], "Al26": [0.56, 5.75, 6.93], "Al27": [4.24, 2.04, 6.36], "Al28": [8.37, 3.32, 3.87], "Hf29": [4.0, 7.22, 4.4], "Hf30": [5.2, 9.39, 6.72], "Hf31": [0.33, 3.38, 2.32], "Hf32": [2.12, 2.41, 9.11], "Hf33": [7.44, 0.82, 7.65], "Hf34": [1.56, 6.05, 10.22], "Hf35": [10.25, 0.5, 3.95], "Hf36": [8.27, 3.82, 0.59], "Hf37": [10.69, 8.16, 0.79], "Hf38": [6.69, 8.68, 10.14], "Hf39": [0.94, 0.61, 0.81], "Hf40": [10.09, 3.58, 8.93], "Hf41": [7.44, 9.19, 4.22], "Hf42": [1.86, 10.45, 6.56], "O43": [3.47, 10.21, 2.67], "O44": [1.66, 6.58, 8.1], "O45": [9.22, 10.41, 8.23], "O46": [0.13, 1.85, 9.86], "O47": [1.21, 11.11, 8.51], "O48": [4.93, 4.64, 1.82], "O49": [6.63, 3.05, 3.89], "O50": [6.11, 0.31, 3.58], "O51": [8.25, 7.4, 5.01], "O52": [1.39, 4.44, 6.02], "O53": [7.1, 5.65, 6.84], "O54": [1.16, 10.37, 4.58], "O55": [1.91, 2.19, 1.54], "O56": [6.97, 10.4, 6.09], "O57": [7.01, 7.81, 2.64], "O58": [2.44, 1.8, 5.98], "O59": [3.19, 5.27, 3.77], "O60": [5.22, 0.73, 0.87], "O61": [6.11, 3.84, 10.69], "O62": [9.22, 3.45, 2.39], "O63": [10.06, 10.07, 0.39], "O64": [6.19, 1.78, 9.06], "O65": [8.75, 7.68, 0.3], "O66": [9.27, 7.61, 7.56], "O67": [0.29, 8.8, 9.83], "O68": [1.02, 6.71, 1.07], "O69": [3.43, 6.35, 10.47], "O70": [-0.01, 1.0, 6.14], "O71": [8.74, 4.92, 4.53], "O72": [2.76, 9.15, 8.17], "O73": [6.19, 1.91, 6.39], "O74": [0.29, 9.06, 6.97], "O75": [4.41, 7.23, 2.35], "O76": [7.53, 10.19, 0.2], "O77": [0.53, 2.8, 7.7], "O78": [6.3, 9.81, 8.47], "O79": [2.5, 0.6, 10.35], "O80": [4.18, 0.24, 6.24], "O81": [8.42, 4.79, 9.39], "O82": [3.49, 6.19, 6.14], "O83": [5.21, 9.02, 0.2], "O84": [3.61, 3.36, 10.44], "O85": [7.11, 7.07, 8.9], "O86": [5.04, 4.98, 8.83], "O87": [10.49, 1.15, 1.88], "O88": [10.36, 3.62, 0.23], "O89": [-0.1, 6.77, 5.61], "O90": [3.15, 8.67, 5.77], "O91": [0.32, 2.59, 4.22], "O92": [8.98, 2.14, 7.96], "O93": [8.61, 1.71, 4.59], "O94": [10.08, 5.15, 7.61], "O95": [7.62, 5.42, 1.79], "O96": [0.99, 9.52, 2.05], "O97": [8.11, 1.76, 0.65], "O98": [5.64, 8.34, 5.02], "O99": [4.2, 2.47, 2.83], "O100": [4.32, 3.54, 5.32], "O101": [2.15, 4.62, 1.44], "O102": [9.31, 9.54, 5.07], "O103": [4.77, 7.62, 7.74], "O104": [9.88, 7.18, 2.62], "O105": [5.92, 6.62, 0.36], "O106": [5.86, 5.68, 4.08], "O107": [2.15, 7.62, 3.52], "O108": [1.23, 4.25, 9.55], "O109": [3.85, 2.57, 8.04], "O110": [8.52, 10.3, 2.91], "O111": [0.46, 5.19, 3.32], "O112": [2.63, 8.92, 11.02], "O113": [9.8, 2.3, 5.98]}}, "gap_in_hse06_ev": 5.54, "gap_in_r2scan_ev": 4.41, "levels": [{"charges": "+1/0", "above_valence_edge_in_hse06_ev": 0.59, "below_conduction_edge_in_hse06_ev": 4.95, "above_valence_edge_in_r2scan_ev": -0.04, "notes_on_hse06": ["Here a carrier lies mainly on the film's atoms beyond the defect's first neighbours at charge +1, in a trap that the film has anyway or that the defect made, or the defect has moved."]}, {"charges": "0/−1", "above_valence_edge_in_hse06_ev": 2.19, "below_conduction_edge_in_hse06_ev": 3.35, "above_valence_edge_in_r2scan_ev": 1.19}, {"charges": "−1/−2", "above_valence_edge_in_hse06_ev": 1.82, "below_conduction_edge_in_hse06_ev": 3.71, "above_valence_edge_in_r2scan_ev": 1.08}, {"charges": "0/−2", "above_valence_edge_in_hse06_ev": 2.01, "below_conduction_edge_in_hse06_ev": 3.53, "above_valence_edge_in_r2scan_ev": 1.14}], "vertical_levels": [{"from_charge": "−1", "to_charge": "−2", "above_valence_edge_in_hse06_ev": 4.19, "below_conduction_edge_in_hse06_ev": 1.35}, {"from_charge": "−2", "to_charge": "−1", "above_valence_edge_in_hse06_ev": 0.13, "below_conduction_edge_in_hse06_ev": 5.41}], "u_by_charge_in_hse06_ev": {"−1": -0.37}, "states_in_hse06": [{"charge": "+1", "unpaired_electrons": 1, "carriers": "some trapped elsewhere in the film", "lowest_of_the_charges_tried_at_fermi_levels": "below 0.59 eV", "formation_energy_in_hse06_ev": 0.65, "formation_energy_in_r2scan_ev": 1.09, "correction_included_in_hse06_ev": 0.2, "bonds_of_the_added_O": "O at 1.47, Al at 1.90, Al at 1.94 Å", "O_atoms_that_moved_over_1.2_angstrom_and_may_have_moved_the_defect": 1, "new_bonds_between_anions": ["O91–O113 at 1.47 Å"], "atoms_with_most_spin": [{"atom": "O48", "spin": 0.55, "from_the_added_atom_angstrom": 6.4, "bonds": "Al at 1.88, Al at 2.00, Al at 2.04 Å"}, {"atom": "O61", "spin": 0.39, "from_the_added_atom_angstrom": 6.2, "bonds": "Al at 1.83, Al at 2.02, Hf at 2.11 Å"}], "other_minima": [{"uncorrected_energy_over_this_in_hse06_ev": 0.62, "unpaired_electrons": 1, "carriers": "on or beside the defect"}, {"uncorrected_energy_over_this_in_hse06_ev": 1.14, "unpaired_electrons": 3}], "unpaired_electrons_tried_in_either_method": [1, 3], "starts": {"HSE06": 4, "r²SCAN": 17}, "largest_force_ev_per_angstrom": 0.03, "relaxed_positions_of_atoms_that_moved_over_0.15_angstrom": {"Al13": [4.94, 5.43, 10.55], "Al17": [10.45, 0.96, 7.58], "Al23": [5.19, 3.83, 3.85], "Al28": [8.58, 3.27, 4.0], "Hf31": [0.36, 3.46, 2.17], "Hf39": [1.05, 0.61, 0.92], "O46": [0.23, 2.05, 10.12], "O47": [1.07, 11.08, 8.57], "O48": [4.95, 4.65, 1.61], "O49": [6.77, 3.05, 4.04], "O52": [1.49, 4.43, 6.19], "O55": [1.98, 2.2, 1.77], "O61": [5.99, 3.96, 10.84], "O71": [8.65, 5.03, 4.4], "O77": [0.43, 2.73, 7.77], "O88": [10.36, 3.86, 0.21], "O93": [8.62, 1.52, 4.48], "O99": [4.36, 2.54, 2.82], "O113": [10.35, 3.33, 4.8]}}, {"charge": "0", "unpaired_electrons": 0, "carriers": "on or beside the defect", "lowest_of_the_charges_tried_at_fermi_levels": "above 0.59 eV and below 2.01 eV", "formation_energy_in_hse06_ev": 1.23, "formation_energy_in_r2scan_ev": 1.05, "bonds_of_the_added_O": "O at 1.47, Al at 1.91, Al at 1.97 Å", "O_atoms_that_moved_over_1.2_angstrom_and_may_have_moved_the_defect": 1, "new_bonds_between_anions": ["O91–O113 at 1.47 Å"], "other_minima": [{"uncorrected_energy_over_this_in_hse06_ev": 0.29, "unpaired_electrons": 0}, {"uncorrected_energy_over_this_in_hse06_ev": 1.14, "unpaired_electrons": 2}], "unpaired_electrons_tried_in_either_method": [0, 2], "starts": {"HSE06": 4, "r²SCAN": 18}, "largest_force_ev_per_angstrom": 0.013, "relaxed_positions_of_atoms_that_moved_over_0.15_angstrom": {"Al28": [8.56, 3.29, 3.98], "Hf31": [0.33, 3.46, 2.18], "O46": [0.18, 1.94, 9.98], "O52": [1.52, 4.45, 6.16], "O71": [8.62, 5.04, 4.42], "O93": [8.6, 1.54, 4.5], "O113": [10.35, 3.35, 4.8]}}, {"charge": "−1", "unpaired_electrons": 1, "carriers": "on or beside the defect", "formation_energy_in_hse06_ev": 3.43, "formation_energy_in_r2scan_ev": 2.24, "correction_included_in_hse06_ev": 0.05, "bonds_of_the_added_O": "Al at 1.82, Al at 1.96 Å", "atoms_with_most_spin": [{"atom": "O113", "spin": 0.85}, {"atom": "O93", "spin": 0.1, "from_the_added_atom_angstrom": 2.3, "bonds": "Al at 1.80, Al at 1.87, Hf at 2.08 Å"}], "unpaired_electrons_tried_in_either_method": [1], "starts": {"HSE06": 1, "r²SCAN": 21}, "largest_force_ev_per_angstrom": 0.028, "relaxed_positions_of_atoms_that_moved_over_0.15_angstrom": {"Al1": [0.6, 2.73, 5.88], "Al17": [10.38, 1.0, 7.63], "Al28": [8.52, 3.35, 4.06], "Hf32": [2.01, 2.3, 8.7], "O47": [1.01, 11.02, 8.51], "O49": [6.72, 3.1, 4.04], "O51": [8.11, 7.53, 5.17], "O58": [2.27, 1.92, 6.48], "O71": [8.62, 5.16, 4.33], "O77": [0.3, 2.76, 7.67], "O80": [4.05, 0.3, 6.07], "O84": [3.74, 3.58, 10.53], "O91": [0.61, 2.41, 4.11], "O92": [8.88, 2.06, 8.08], "O93": [8.59, 1.52, 4.42], "O108": [1.28, 4.16, 9.4], "O110": [8.57, 10.2, 2.8], "O113": [9.71, 3.27, 5.44]}}, {"charge": "−2", "unpaired_electrons": 0, "lowest_of_the_charges_tried_at_fermi_levels": "above 2.01 eV", "formation_energy_in_hse06_ev": 5.25, "formation_energy_in_r2scan_ev": 3.32, "correction_included_in_hse06_ev": 0.29, "bonds_of_the_added_O": "Al at 1.79, Al at 1.85, Al at 1.85 Å", "O_atoms_that_moved_over_1.2_angstrom_and_may_have_moved_the_defect": 1, "unpaired_electrons_tried_in_either_method": [0], "starts": {"HSE06": 2, "r²SCAN": 11}, "largest_force_ev_per_angstrom": 0.011, "relaxed_positions_of_atoms_that_moved_over_0.15_angstrom": {"Al1": [0.57, 2.79, 5.81], "Al4": [10.2, 5.26, 4.35], "Al8": [7.23, 6.04, 5.15], "Al10": [8.45, 6.99, 1.97], "Al17": [10.37, 1.02, 7.59], "Al28": [8.53, 3.33, 4.11], "Hf32": [1.98, 2.28, 8.62], "Hf34": [1.61, 5.86, 10.25], "Hf39": [0.95, 0.64, 0.66], "O47": [1.01, 11.02, 8.45], "O49": [6.71, 3.07, 4.02], "O51": [8.08, 7.55, 5.24], "O58": [2.27, 1.92, 6.46], "O71": [8.43, 5.19, 4.24], "O77": [0.26, 2.8, 7.61], "O79": [2.51, 0.6, 10.17], "O80": [4.05, 0.3, 6.05], "O84": [3.74, 3.63, 10.54], "O89": [-0.18, 6.64, 5.73], "O91": [0.69, 2.36, 4.06], "O93": [8.59, 1.54, 4.5], "O94": [10.13, 5.22, 7.81], "O96": [1.05, 9.58, 1.92], "O102": [9.38, 9.48, 4.95], "O104": [10.02, 7.37, 2.53], "O108": [1.27, 4.11, 9.4], "O113": [10.02, 3.68, 5.16]}}]}